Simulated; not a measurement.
{"material": "amorphous Nb₂O₅", "defect": "Si in place of Nb", "method": "These results are calculated by density functional theory, in the hybrid HSE06 unless a key names another functional. The film is modelled by 6 periodic cells, with no surface, which were chosen from 8 for a low energy and a wide gap. First the learned potential PET-MAD-S 1.6 quenched them from the melt at about 60 K/ps, with springs to keep hot anions from pairing. r²SCAN then aged each by keeping whichever of over 100 local disturbances lowered it, and r²SCAN+rVV10 relaxed it to zero stress. Plain r²SCAN then relaxed its atoms once more. Each site is a random Nb atom of a cell. The film only relaxes about the defect, and isn't melted or annealed with it, so an impurity that was there during growth may be bonded otherwise. Our plane-wave PAW DFT code relaxed each charge at fixed volume and spin, first in r²SCAN (500 eV) from distorted starts and from the neighbouring charges' structures, and then in HSE06 (450 eV) from the best of those, at Γ. Spin–orbit coupling and zero-point motion are left out. Charged cells have Kumagai and Oba's correction, and vertical levels that of Gake et al., both in our own code, with the film's dielectric constants from perturbation theory in r²SCAN, at Γ in one to three of its cells.", "known_error": "In our tests, mostly on vacancies, H and main-group guests in oxides and nitrides, a site's thermodynamic level in HSE06 moved by 0.05 eV in VASP at the same structures (root mean square), by 0.2 in a cell four times as large, and by 0.2 with 60% more starts, which moved a mean of six sites by 0.1. Most hardly moved, and a few by 1 eV or more. Those starts moved HSE06's vertical levels by 0.4 eV, and formation energies in both HSE06 and r²SCAN by 0.2, apart from two sites in Si₃N₄. Where we compared them, HSE06's gaps of such cells lay from about 1.5 eV under measured ones (SiO₂ and AlN) to about 1 over (Nb₂O₅), so whether a level near an edge is in a real film's gap isn't settled.", "check_against_measurements": "In HSE06, eleven vertical levels in amorphous oxides were 0.9 eV from measured absorption, photoemission and detrapping energies (root mean square), which misses our bar of 0.6, though an absorption also has the attraction that these leave out. The error in a change was 1.2 eV, against 2.1 for predicting none. HSE06's thermodynamic levels in two silicate glasses failed against redox potentials in melts: under 80% of pairs were in order, and changes were worse than predicting none. A melt compensates each charge and these cells don't, and the errors follow the defect's charge, by about 1 eV for each unit.", "warnings": ["Some of these results are doubtful; see the notes after them."], "definitions": "A level is the Fermi level at which two relaxed charges are equal in energy, whatever barrier lies between them. A vertical level keeps the atoms of its first charge, and has no attraction between electron and hole. Each method's edges are its own highest filled and lowest empty levels of the same cell with nothing added. They can be tail states, and they and the film's own traps can lie on the miscoordinated atoms that a fast quench leaves. U is the level at which a charge gains an electron less that at which it loses one. It is given only at sites where every carrier is on or beside the defect, and the spin on the Si changes in both steps with no bond between anions made or broken, so its mean needn't be the difference of the mean levels. A carrier counts as spread if under about half of it lies in a sphere of 15 atoms' volume. So small a cell can't hold a shallow, hydrogen-like state. A state with no unpaired electron is spin-restricted. Each method has its own state of each charge, which is the lowest that it found, except that one with a spread carrier has to be 0.7 eV lower to count, and one with a carrier trapped elsewhere 0.5 eV. Charges that weren't tried can be lower, as the film itself can trap further carriers. A bond is any contact within 0.45 Å of the covalent radii's sum that no third atom bridges at over 80°. Formation energies have the Fermi level at the method's own valence edge, and exchange atoms with Si and bcc Nb. They leave out what the glass itself gained, where undoing the defect shows a gain. If the Si held all the change, its formal valence would be the charge plus 5. An atom's spin or share is that in its Voronoi cell.", "charges_tried": ["0", "−1", "−2", "−3"], "site": "6 of 6", "place_angstrom": [9.65, 1.28, 10.69], "bonds_of_the_Nb_that_was_there_in_r2scan": "O at 1.77, O at 1.94, O at 1.96, O at 2.00, O at 2.01, O at 2.67 Å", "the_host_cells_atoms_by_number_of_bonds_in_r2scan": {"Nb": {"5": 9, "6": 20, "7": 1}, "O": {"2": 53, "3": 22}}, "structure_before_relaxing_made_from_the_r2scan_host": {"lattice_angstrom": [[11.808, 0.078, 0.172], [0.081, 12.061, 0.189], [0.17, 0.193, 11.564]], "positions_angstrom": {"Nb1": [1.4, 2.1, 8.36], "Nb2": [10.5, 6.53, 1.92], "Nb3": [4.35, 5.59, 1.29], "Nb4": [10.53, -0.18, 7.41], "Nb5": [2.66, 8.62, 11.53], "Nb6": [7.25, 11.59, 5.54], "Nb7": [3.78, 3.42, 11.04], "Nb8": [8.13, 6.07, 8.19], "Nb9": [0.38, 10.86, 0.09], "Nb10": [7.42, 11.78, 2.17], "Nb11": [10.66, 3.67, 7.76], "Nb12": [3.9, 12.07, 6.89], "Nb13": [3.47, 6.8, 9.14], "Nb14": [1.7, 10.19, 8.16], "Nb15": [0.68, 6.82, 7.58], "Nb16": [5.21, 10.24, 10.02], "Nb17": [7.76, 9.81, 8.14], "Nb18": [9.31, 5.23, 4.68], "Nb19": [3.85, 11.84, 0.8], "Nb20": [2.68, 10.87, 4.25], "Nb21": [6.18, 6.66, 3.49], "Nb22": [5.4, 8.5, 6.5], "Nb23": [10.26, 8.27, 10.38], "Nb24": [0.39, 8.08, 4.06], "Nb25": [10.78, 11.49, 3.69], "Nb26": [6.91, 3.83, 10.69], "Nb27": [8.99, 3.09, 1.9], "Nb28": [7.23, 8.33, 1.03], "Nb29": [9.76, 2.01, 5.07], "O30": [9.65, 0.31, 9.01], "O31": [8.76, 11.16, 7.08], "O32": [6.53, 8.37, 2.99], "O33": [4.56, 5.55, 3.13], "O34": [7.86, 4.0, 0.78], "O35": [9.3, 9.25, 8.92], "O36": [8.95, 4.15, 8.1], "O37": [3.13, 1.52, 7.48], "O38": [3.54, 11.09, 2.6], "O39": [8.52, 8.05, 11.17], "O40": [2.12, 8.45, 7.82], "O41": [8.92, 11.32, 3.78], "O42": [4.06, 8.52, 9.94], "O43": [11.63, 10.32, 7.73], "O44": [5.38, 2.93, 10.02], "O45": [1.07, 11.57, 3.88], "O46": [8.59, 12.14, 0.4], "O47": [10.52, 1.47, 3.41], "O48": [10.65, 0.1, 5.48], "O49": [1.2, 9.24, 1.0], "O50": [8.76, 3.35, 3.97], "O51": [7.39, 7.77, 7.79], "O52": [10.42, 3.85, 5.63], "O53": [1.55, 10.18, 10.07], "O54": [5.68, 9.51, 8.2], "O55": [1.85, -0.2, 0.31], "O56": [0.6, 7.28, 5.76], "O57": [7.88, 1.55, 2.22], "O58": [11.63, 7.89, 9.05], "O59": [11.06, 9.59, 4.28], "O60": [0.93, 3.16, 7.03], "O61": [9.0, 7.5, 2.02], "O62": [0.61, 0.41, 8.04], "O63": [2.15, 5.81, 8.1], "O64": [5.83, 7.07, 5.28], "O65": [11.31, 5.48, 7.65], "O66": [4.27, 9.58, 5.63], "O67": [11.33, 2.8, 9.3], "O68": [7.06, 9.7, 6.09], "O69": [6.43, 11.58, 3.91], "O70": [2.22, 11.02, 6.42], "O71": [6.16, 9.24, 11.4], "O72": [7.09, 10.8, 9.58], "O73": [10.04, 2.34, 0.6], "O74": [3.72, 12.33, 5.03], "O75": [10.76, 6.7, 0.09], "O76": [7.69, 5.64, 3.65], "O77": [3.58, 10.91, 8.48], "O78": [8.21, 2.59, 10.23], "O79": [10.92, 9.77, 11.18], "O80": [10.13, 4.73, 2.36], "O81": [9.44, 6.61, 9.2], "O82": [2.89, 4.44, 0.81], "O83": [3.63, 1.73, 0.57], "O84": [8.56, 5.84, 6.23], "O85": [6.29, 6.77, 12.87], "O86": [10.43, 6.61, 4.22], "O87": [5.85, 12.08, 6.72], "O88": [8.09, 1.23, 5.4], "O89": [7.86, 10.03, 1.57], "O90": [5.8, 11.97, 1.4], "O91": [12.19, 7.25, 2.57], "O92": [4.55, 7.18, 7.61], "O93": [3.89, 10.16, 11.7], "O94": [3.44, 7.24, 1.1], "O95": [5.35, 4.08, 0.52], "O96": [11.53, 12.59, 11.05], "O97": [1.99, 9.0, 4.07], "O98": [11.13, 11.21, 1.91], "O99": [4.16, 5.46, 10.14], "O100": [2.41, 2.93, 9.84], "O101": [6.97, 5.29, 9.54], "O102": [1.99, 7.28, 10.41], "O103": [4.86, 12.02, 10.57], "O104": [10.28, 1.85, 7.01], "Si105": [9.65, 1.28, 10.69]}}, "gap_in_hse06_ev": 4.32, "gap_in_r2scan_ev": 3.23, "levels": [{"charges": "0/−1", "above_valence_edge_in_hse06_ev": 1.0, "below_conduction_edge_in_hse06_ev": 3.32, "above_valence_edge_in_r2scan_ev": 0.45, "notes_on_hse06": ["Here the spin changes on the atoms beside the Si, and hardly on the Si itself."]}, {"charges": "−1/−2", "above_valence_edge_in_hse06_ev": 3.87, "below_conduction_edge_in_hse06_ev": 0.45, "above_valence_edge_in_r2scan_ev": 3.16, "notes_on_hse06": ["Here a carrier lies mainly on the film's atoms beyond the defect's first neighbours at charge −2, in a trap that the film has anyway or that the defect made."]}, {"charges": "−2/−3", "above_valence_edge_in_hse06_ev": 4.12, "below_conduction_edge_in_hse06_ev": 0.2, "above_valence_edge_in_r2scan_ev": 3.29, "notes_on_hse06": ["Here a carrier lies mainly on the film's atoms beyond the defect's first neighbours at charge −2 and −3, in a trap that the film has anyway or that the defect made."]}], "vertical_levels": [{"from_charge": "0", "to_charge": "−1", "above_valence_edge_in_hse06_ev": 2.88, "below_conduction_edge_in_hse06_ev": 1.44}], "states_in_hse06": [{"charge": "0", "unpaired_electrons": 1, "carriers": "on or beside the defect", "lowest_of_the_charges_tried_at_fermi_levels": "below 1.00 eV", "formation_energy_in_r2scan_ev": 3.12, "bonds_of_the_added_Si": "O at 1.63, O at 1.72, O at 1.74, O at 1.74, O at 1.74 Å", "atoms_with_most_spin": [{"atom": "O30", "spin": 0.63, "from_the_added_atom_angstrom": 1.7, "bonds": "Si at 1.74, Nb at 2.08 Å"}, {"atom": "O96", "spin": 0.32, "from_the_added_atom_angstrom": 1.7, "bonds": "Si at 1.74, Nb at 1.92 Å"}], "other_minima": [{"uncorrected_energy_over_this_in_hse06_ev": 0.05, "unpaired_electrons": 1}], "unpaired_electrons_tried_in_either_method": [1], "starts": {"HSE06": 4, "r²SCAN": 10}, "largest_force_ev_per_angstrom": 0.041, "relaxed_positions_of_atoms_that_moved_over_0.15_angstrom": {"Nb1": [1.58, 2.16, 8.11], "Nb2": [10.44, 6.41, 1.99], "Nb6": [7.38, 11.51, 5.43], "Nb7": [3.84, 3.47, 10.88], "Nb10": [7.31, 11.82, 1.9], "Nb11": [10.81, 3.73, 7.76], "Nb12": [4.04, 11.97, 6.77], "Nb18": [9.09, 5.13, 4.79], "Nb19": [3.68, 11.91, 0.68], "Nb20": [2.61, 11.09, 4.19], "Nb22": [5.56, 8.48, 6.59], "Nb24": [0.64, 8.23, 3.98], "Nb26": [7.0, 3.65, 10.68], "Nb27": [9.0, 2.92, 1.9], "O30": [9.7, 0.52, 9.29], "O31": [8.83, 11.28, 7.32], "O34": [7.78, 3.77, 0.84], "O36": [9.15, 4.21, 8.29], "O37": [3.28, 1.45, 7.29], "O38": [3.36, 11.34, 2.47], "O41": [9.06, 11.21, 4.12], "O44": [5.48, 2.81, 10.03], "O45": [1.02, 11.83, 3.88], "O46": [8.35, 12.1, 0.34], "O48": [10.74, 0.18, 5.59], "O55": [1.7, -0.15, 0.08], "O56": [0.66, 7.41, 5.63], "O57": [7.88, 1.44, 2.33], "O59": [11.25, 9.64, 4.26], "O60": [0.99, 3.09, 6.73], "O61": [8.89, 7.29, 2.03], "O64": [5.67, 7.08, 5.27], "O65": [11.35, 5.56, 7.46], "O66": [4.5, 9.7, 5.89], "O67": [11.75, 3.03, 9.18], "O68": [7.24, 9.7, 6.19], "O69": [6.55, 11.51, 3.87], "O73": [9.85, 2.07, 0.52], "O74": [3.83, 12.33, 4.91], "O76": [7.49, 5.5, 3.75], "O78": [8.3, 2.38, 10.29], "O80": [10.15, 4.58, 2.06], "O83": [3.5, 1.77, 0.39], "O84": [8.38, 5.73, 6.36], "O86": [10.22, 6.35, 4.17], "O89": [7.79, 9.98, 1.73], "O90": [5.64, 12.06, 1.33], "O95": [5.34, 4.15, 0.37], "O96": [11.07, 12.47, 11.06], "O97": [2.23, 9.16, 3.94], "O100": [2.65, 3.04, 9.54], "O101": [7.03, 5.14, 9.57], "Si105": [9.44, 1.2, 10.86]}}, {"charge": "−1", "unpaired_electrons": 0, "lowest_of_the_charges_tried_at_fermi_levels": "above 1.00 eV and below 3.87 eV", "formation_energy_in_r2scan_ev": 3.56, "correction_included_in_hse06_ev": 0.17, "bonds_of_the_added_Si": "O at 1.64, O at 1.72, O at 1.74, O at 1.75, O at 1.76 Å", "other_minima": [{"uncorrected_energy_over_this_in_hse06_ev": 0.27, "unpaired_electrons": 0}], "unpaired_electrons_tried_in_either_method": [0], "starts": {"HSE06": 3, "r²SCAN": 8}, "largest_force_ev_per_angstrom": 0.018, "relaxed_positions_of_atoms_that_moved_over_0.15_angstrom": {"Nb1": [1.75, 2.31, 8.26], "Nb3": [4.35, 5.7, 1.06], "Nb4": [10.2, -0.04, 7.57], "Nb5": [2.52, 8.74, 11.49], "Nb6": [7.35, 11.5, 5.39], "Nb7": [3.93, 3.36, 11.11], "Nb8": [8.21, 5.98, 8.29], "Nb9": [0.19, 10.92, 0.16], "Nb10": [7.35, 11.8, 1.85], "Nb11": [10.94, 3.72, 7.74], "Nb12": [4.05, 12.2, 6.83], "Nb13": [3.47, 6.96, 9.17], "Nb14": [1.78, 10.49, 8.26], "Nb15": [0.73, 6.98, 7.51], "Nb18": [9.11, 5.11, 4.76], "Nb19": [3.68, 11.79, 0.86], "Nb20": [2.68, 10.96, 4.38], "Nb24": [0.6, 8.14, 3.96], "Nb25": [10.81, 11.47, 3.86], "Nb26": [7.03, 3.62, 10.68], "Nb27": [9.04, 2.91, 1.87], "O30": [9.58, 0.51, 9.21], "O33": [4.46, 5.63, 2.93], "O34": [7.8, 3.75, 0.83], "O36": [9.26, 4.22, 8.24], "O37": [3.5, 1.75, 7.3], "O38": [3.46, 11.25, 2.64], "O39": [8.56, 8.2, 11.21], "O40": [1.93, 8.73, 7.77], "O41": [9.03, 11.14, 4.16], "O42": [3.97, 8.69, 9.89], "O43": [11.65, 10.82, 8.03], "O44": [5.52, 2.71, 10.12], "O46": [8.37, 12.09, 0.28], "O56": [0.7, 7.32, 5.63], "O57": [7.93, 1.41, 2.3], "O58": [11.53, 7.92, 8.93], "O60": [1.01, 3.04, 6.77], "O61": [8.88, 7.29, 2.0], "O62": [1.33, 0.58, 8.44], "O63": [2.16, 5.98, 8.11], "O64": [5.67, 7.08, 5.22], "O65": [11.45, 5.56, 7.49], "O67": [11.83, 3.09, 9.23], "O70": [2.29, 11.18, 6.4], "O73": [9.86, 2.08, 0.46], "O76": [7.5, 5.5, 3.73], "O77": [3.68, 11.05, 8.41], "O78": [8.35, 2.39, 10.27], "O80": [10.17, 4.57, 2.0], "O84": [8.42, 5.72, 6.33], "O86": [10.23, 6.34, 4.13], "O89": [7.82, 9.97, 1.73], "O90": [5.67, 12.05, 1.32], "O91": [12.11, 7.14, 2.65], "O92": [4.45, 7.29, 7.57], "O94": [3.38, 7.3, 0.96], "O95": [5.38, 4.12, 0.37], "O96": [11.14, 12.49, 11.18], "O97": [2.17, 9.07, 3.94], "O99": [4.33, 5.84, 10.27], "O100": [2.78, 3.22, 9.64], "O101": [7.04, 5.06, 9.49], "Si105": [9.49, 1.16, 10.8]}}, {"charge": "−2", "unpaired_electrons": 1, "carriers": "some trapped elsewhere in the film", "lowest_of_the_charges_tried_at_fermi_levels": "above 3.87 eV and below 4.12 eV", "formation_energy_in_r2scan_ev": 6.72, "correction_included_in_hse06_ev": 0.34, "bonds_of_the_added_Si": "O at 1.63, O at 1.74, O at 1.74, O at 1.75, O at 1.75 Å", "atoms_with_most_spin": [{"atom": "Nb6", "spin": 0.72, "from_the_added_atom_angstrom": 6.3, "bonds": "O at 1.77, O at 2.04, O at 2.06, O at 2.15, O at 2.24, O at 2.25 Å"}], "other_minima": [{"uncorrected_energy_over_this_in_hse06_ev": 0.22, "unpaired_electrons": 1}, {"uncorrected_energy_over_this_in_hse06_ev": 0.26, "unpaired_electrons": 1}], "unpaired_electrons_tried_in_either_method": [1], "starts": {"HSE06": 4, "r²SCAN": 10}, "largest_force_ev_per_angstrom": 0.023, "relaxed_positions_of_atoms_that_moved_over_0.15_angstrom": {"Nb1": [1.79, 2.28, 8.27], "Nb3": [4.34, 5.67, 1.02], "Nb4": [10.16, -0.07, 7.57], "Nb5": [2.52, 8.71, 11.47], "Nb6": [7.34, 11.53, 5.35], "Nb7": [3.96, 3.27, 11.15], "Nb8": [8.24, 5.95, 8.36], "Nb10": [7.43, 11.75, 1.97], "Nb11": [10.96, 3.69, 7.77], "Nb12": [4.07, 12.19, 6.84], "Nb14": [1.78, 10.48, 8.22], "Nb15": [0.73, 6.97, 7.53], "Nb17": [7.69, 9.65, 8.14], "Nb18": [9.07, 5.11, 4.8], "Nb19": [3.78, 11.72, 0.89], "Nb20": [2.63, 11.02, 4.39], "Nb21": [5.98, 6.58, 3.47], "Nb24": [0.51, 8.21, 4.0], "Nb26": [7.07, 3.56, 10.72], "Nb27": [9.09, 2.89, 1.87], "O30": [9.55, 0.44, 9.22], "O32": [6.4, 8.27, 2.97], "O33": [4.41, 5.59, 2.91], "O34": [7.87, 3.78, 0.81], "O36": [9.28, 4.18, 8.29], "O37": [3.52, 1.76, 7.35], "O40": [1.95, 8.71, 7.74], "O42": [3.94, 8.68, 9.88], "O43": [11.64, 10.83, 8.0], "O44": [5.55, 2.65, 10.15], "O46": [8.49, 12.01, 0.39], "O51": [7.44, 7.64, 7.99], "O52": [10.31, 3.81, 5.73], "O60": [1.02, 3.02, 6.79], "O61": [8.83, 7.21, 1.98], "O62": [1.35, 0.56, 8.47], "O63": [2.19, 5.97, 8.08], "O64": [5.5, 7.1, 5.19], "O65": [11.48, 5.53, 7.52], "O67": [11.86, 3.08, 9.25], "O68": [7.04, 9.55, 6.13], "O70": [2.22, 11.17, 6.39], "O73": [9.89, 2.04, 0.49], "O75": [10.79, 6.86, 0.16], "O76": [7.42, 5.51, 3.83], "O78": [8.36, 2.31, 10.32], "O80": [10.25, 4.56, 1.96], "O81": [9.49, 6.56, 9.39], "O84": [8.42, 5.72, 6.4], "O86": [10.18, 6.32, 4.14], "O89": [7.82, 9.89, 1.72], "O91": [12.07, 7.19, 2.7], "O94": [3.35, 7.26, 0.96], "O96": [11.2, 12.51, 11.12], "O97": [2.09, 9.11, 3.99], "O99": [4.36, 5.85, 10.31], "O100": [2.79, 3.16, 9.71], "O101": [7.07, 5.0, 9.54], "Si105": [9.52, 1.1, 10.83]}}, {"charge": "−3", "unpaired_electrons": 2, "carriers": "some trapped elsewhere in the film", "lowest_of_the_charges_tried_at_fermi_levels": "above 4.12 eV", "formation_energy_in_r2scan_ev": 10.01, "correction_included_in_hse06_ev": 0.51, "bonds_of_the_added_Si": "O at 1.63, O at 1.71, O at 1.75, O at 1.75, O at 1.76 Å", "atoms_with_most_spin": [{"atom": "Nb6", "spin": 0.72, "from_the_added_atom_angstrom": 6.3, "bonds": "O at 1.77, O at 2.06, O at 2.06, O at 2.16, O at 2.21, O at 2.27 Å"}, {"atom": "Nb9", "spin": 0.53, "from_the_added_atom_angstrom": 3.4, "bonds": "O at 1.82, O at 1.99, O at 2.01, O at 2.06, O at 2.11, O at 2.11 Å"}, {"atom": "Nb25", "spin": 0.14, "from_the_added_atom_angstrom": 4.7, "bonds": "O at 1.80, O at 1.87, O at 2.04, O at 2.05, O at 2.10, O at 2.12 Å"}], "other_minima": [{"uncorrected_energy_over_this_in_hse06_ev": 0.12, "unpaired_electrons": 0}, {"uncorrected_energy_over_this_in_hse06_ev": 0.46, "unpaired_electrons": 0}], "unpaired_electrons_tried_in_either_method": [0, 2], "starts": {"HSE06": 3, "r²SCAN": 18}, "largest_force_ev_per_angstrom": 0.023, "relaxed_positions_of_atoms_that_moved_over_0.15_angstrom": {"Nb1": [1.81, 2.27, 8.29], "Nb3": [4.35, 5.67, 1.03], "Nb4": [10.15, -0.07, 7.56], "Nb5": [2.54, 8.71, 11.46], "Nb6": [7.35, 11.54, 5.33], "Nb7": [4.01, 3.26, 11.16], "Nb8": [8.24, 5.94, 8.33], "Nb9": [0.25, 10.92, 0.03], "Nb10": [7.45, 11.73, 1.98], "Nb11": [10.98, 3.69, 7.77], "Nb12": [4.06, 12.19, 6.84], "Nb14": [1.78, 10.46, 8.21], "Nb15": [0.75, 6.97, 7.54], "Nb17": [7.69, 9.65, 8.13], "Nb18": [9.11, 5.11, 4.78], "Nb19": [3.72, 11.73, 0.88], "Nb20": [2.64, 11.0, 4.37], "Nb21": [6.01, 6.59, 3.46], "Nb26": [7.11, 3.59, 10.73], "Nb27": [9.09, 2.87, 1.91], "O30": [9.53, 0.44, 9.21], "O32": [6.4, 8.28, 2.96], "O33": [4.44, 5.58, 2.91], "O34": [7.91, 3.81, 0.81], "O36": [9.29, 4.17, 8.26], "O37": [3.54, 1.76, 7.35], "O40": [1.97, 8.69, 7.72], "O42": [3.96, 8.67, 9.87], "O43": [11.64, 10.84, 8.01], "O44": [5.6, 2.66, 10.16], "O46": [8.49, 12.03, 0.39], "O51": [7.45, 7.63, 7.96], "O60": [1.04, 3.0, 6.79], "O61": [8.86, 7.23, 1.99], "O62": [1.37, 0.56, 8.48], "O63": [2.21, 5.96, 8.08], "O64": [5.53, 7.08, 5.19], "O65": [11.5, 5.52, 7.53], "O67": [11.88, 3.09, 9.26], "O68": [7.04, 9.54, 6.11], "O70": [2.23, 11.17, 6.4], "O73": [9.9, 2.04, 0.52], "O76": [7.47, 5.54, 3.8], "O77": [3.68, 11.01, 8.4], "O78": [8.4, 2.34, 10.32], "O80": [10.24, 4.56, 2.04], "O81": [9.52, 6.54, 9.34], "O83": [3.68, 1.65, 0.69], "O84": [8.42, 5.7, 6.37], "O86": [10.22, 6.36, 4.16], "O89": [7.86, 9.88, 1.69], "O91": [12.08, 7.19, 2.67], "O94": [3.36, 7.26, 0.96], "O96": [11.2, 12.54, 11.09], "O99": [4.38, 5.85, 10.31], "O100": [2.82, 3.13, 9.73], "O101": [7.09, 5.02, 9.54], "O104": [10.34, 1.84, 7.15], "Si105": [9.53, 1.11, 10.83]}}], "notes_on_the_results": {"warnings": ["A later check found that this learned potential's quench tends to leave Nb₂O₅ too open. We haven't tested how that affects the defects."]}}